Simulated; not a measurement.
{"formula": "RbCu2Br3", "space_group": "Cmcm", "property": "band gap under pressure", "method": {"name": "r²SCAN+rVV10, from cells of slightly less and more volume with the shape and atoms relaxed, at 0 K", "program": "dft", "known_error": "In our tests of r²SCAN on nine mostly stiff crystals without moments, the gap's dE/d ln V was on average 1.0 eV from the measured one and its dE/dP 7 meV per GPa, though a soft crystal's error per GPa can be many times that."}, "notes": ["The remaining notes are on the crystal's structure and ground state.", "r²SCAN binds monovalent Cu in halides too weakly against divalent Cu and the metal, by 0.3 to 0.5 eV for each Cu atom in our tests against measurement. So it makes the real CuCl, CuBr and CuI unstable, and halides with less Cu too stable.", "r²SCAN+rVV10 puts Cu's and Ag's filled d levels too high, so such a compound's gap is typically 1 to 2 eV too narrow, and can close."], "values": {"gap_slope_with_pressure_meV_per_GPa": 64.8, "gap_slope_with_log_volume_eV": -1.17, "least_direct_gap_slope_with_log_volume_eV": -1.17, "hydrostatic_bulk_modulus_GPa": 18.1}, "structure": {"cell": {"a": 10.051, "b": 12.448, "c": 5.197}, "sites": [["Rb", "4c", 0, 0.1964, 0.25], ["Cu", "8e", 0.3294, 0, 0], ["Br", "4c", 0, 0.6115, 0.25], ["Br", "8g", 0.2089, 0.8691, 0.25]], "relaxed_in": "r²SCAN+rVV10", "starting_structure": "a calculated one from the Materials Project"}, "ground_state": {"method": "r²SCAN+rVV10", "program": "dft", "energy_above_hull_meV_per_atom": 5, "band_gap_eV": 2.13, "magnetic_order": "none"}, "notes_on_the_results": {"notes": ["With 2% less and more volume (steps of 0.02 in ln V), and the shape and atoms relaxed, the pressure changes by +0.39 and −0.33 GPa, which is a bulk modulus of 18.1 GPa. Each 1% of volume changes a by 0.30%, b by 0.73% and c by −0.03%.", "The r²SCAN+rVV10 gap changes by +25 meV when squeezed and by −22 meV when stretched, so dE/d ln V is −1.17 eV and dE/dP is 64.8 meV per GPa.", "The gap stays direct, so the least direct gap has nearly the same slope."]}, "run_times": {"this_property": ["r²SCAN+rVV10 relaxation in a fixed cell, 8 runs (12 atoms, 120 k-points): from 9 s (1 step) to 19 s (3 steps) on 16 vCPUs (AMD EPYC), summing to 1.8 min.", "r²SCAN+rVV10 single point with band energies, 3 runs (12 atoms, 32 k-points, bands at 38 k-points): 6 to 10 s each on 16 vCPUs (AMD EPYC), summing to 24 s.", "Together these used 35 vCPU-minutes."]}}